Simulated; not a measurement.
{"formula": "Bi4(P2Se6)3", "space_group": "P-1", "property": "point defect", "of": {"defect": "Bi vacancy", "site": ["Bi", "2i", 0.4317, 0.9721, 0.3103]}, "method": {"name": "r²SCAN+rVV10 supercell at one k-point, searched from several starting structures in PBEsol, corrected for its size, and set against HSE06's band edges", "program": "VASP 6.6.1, with our DFT code for the band edges and the permittivity, and pydefect 0.10.1 for the correction", "known_error": "This sort of defect wasn't checked systematically, but donors' levels deeper than 0.1 eV were 0.4 eV from measured ones on average, and anion vacancies' 0.6 eV; formation energies were 0.5 eV off for Schottky and Frenkel pairs, nearly all in halides, and a like calculation of neutral oxygen vacancies was 0.8 eV off."}, "notes": ["Charges from +3 to −1 were calculated, in a supercell of 112 atoms whose images lie 13.6 Å apart. There, at one mean-value k-point, away from Γ, VASP relaxed 13 defect structures with PBEsol, and then, with r²SCAN+rVV10, the best at each charge that the defect held. A relaxation stops, often at its first step in the second functional, once it is predicted to gain under 4 meV more in the first or 8 meV in the second, and that gain is counted. One that runs out of steps may have up to 50 meV left. The size correction (after Kumagai and Oba) uses a static permittivity of 22 to 40 by axis. Of three sites it is on the one that is lowest at a charge of +1, by 1.34 and 1.36 eV in PBEsol. Its other charges were started only there, and on another site its levels may differ. Of the four sites that Bi has, only three were calculated.", "Only the nearest neighbours are listed, so longer bonds may be left out.", "The remaining notes are on the crystal's structure and ground state.", "Without spin–orbit coupling, the gap in r²SCAN+rVV10 of a compound of Pb, Bi or Po can be far wider than the real one, as it is in PbTe and Bi₂Te₃.", "With spin–orbit coupling a gap in r²SCAN+rVV10 is usually too narrow, so it needn't be nearer the real one than the gap without."], "caution": "Some of these results are doubtful; see the notes after them.", "structure": {"cell": {"a": 6.796, "b": 12.261, "c": 17.899, "alpha": 93.81, "beta": 90.43, "gamma": 91.58}, "sites": [["Bi", "2i", 0.0211, 0.1001, 0.1128], ["Bi", "2i", 0.0664, 0.4673, 0.8108], ["Bi", "2i", 0.4317, 0.9721, 0.3103], ["Bi", "2i", 0.4704, 0.6053, 0.6158], ["P", "2i", 0.0525, 0.1647, 0.7716], ["P", "2i", 0.0611, 0.4894, 0.4423], ["P", "2i", 0.0732, 0.8248, 0.113], ["P", "2i", 0.4278, 0.4131, 0.1512], ["P", "2i", 0.4308, 0.0792, 0.4872], ["P", "2i", 0.4523, 0.7468, 0.8197], ["Se", "2i", 0.1168, 0.9888, 0.7494], ["Se", "2i", 0.1203, 0.3179, 0.4193], ["Se", "2i", 0.1432, 0.6553, 0.0835], ["Se", "2i", 0.155, 0.3782, 0.0861], ["Se", "2i", 0.1593, 0.4362, 0.6271], ["Se", "2i", 0.1725, 0.7771, 0.3009], ["Se", "2i", 0.1651, 0.0294, 0.4216], ["Se", "2i", 0.1677, 0.1043, 0.9519], ["Se", "2i", 0.1986, 0.7008, 0.7463], ["Se", "2i", 0.3009, 0.1887, 0.244], ["Se", "2i", 0.3144, 0.2706, 0.779], ["Se", "2i", 0.3273, 0.9396, 0.114], ["Se", "2i", 0.3344, 0.5949, 0.446], ["Se", "2i", 0.3514, 0.8501, 0.5869], ["Se", "2i", 0.3552, 0.5102, 0.9203], ["Se", "2i", 0.3643, 0.1668, 0.5938], ["Se", "2i", 0.3753, 0.5095, 0.258], ["Se", "2i", 0.3886, 0.8322, 0.9267]], "relaxed_in": "r²SCAN+rVV10", "starting_structure": "a measured one from the Crystallography Open Database"}, "values": {"stable_charges": null, "transition_levels": null, "formation_energy_with_fermi_level_at_valence_band_top_eV": null, "formation_energy_with_fermi_level_in_mid_gap_eV": null}, "ground_state": {"method": "r²SCAN+rVV10", "program": "our DFT code", "energy_above_hull_meV_per_atom": 0, "magnetic_order": "none"}, "notes_on_the_results": {"notes": ["The band edges are HSE06's, by our DFT code, 2.0 eV apart. Aligned by the mean electrostatic potential, HSE06's valence-band top lies 0.26 eV below r²SCAN+rVV10's, and its conduction-band bottom 0.15 eV above r²SCAN+rVV10's, whose gap is 1.63 eV with the supercell's settings. These values leave out spin–orbit coupling, which narrows the ground state's gap by 0.39 eV. Unless it is said below, a deep level stays put while those edges move, so its depth changes by that edge's shift.", "The defect's levels aren't settled, since at a charge of +3 the whole cell rearranged. Started from the same rearrangement, the perfect supercell gains nothing that matters in PBEsol, so the rearrangement is the defect's own, and reaches too far for this cell.", "The study goes on without counting those runs of the defect, so none of the numbers below is settled. As the Fermi level rises through the gap, the defect's charge goes from +1 to −1. (+1/−1) lies 0.50 eV above the valence-band top and 1.54 eV below the conduction-band bottom. It takes more than one electron at once, but there the charge 0 lies 0.08 eV higher, so near that a negative U isn't shown.", "At a charge of +1, one Se atom nearby moves 1.2 Å towards the site, and then has 1 P at 2.28 Å and 1 Se at 2.49 Å, while 4 other Se atoms move 0.6 to 0.9 Å, and 4 atoms have between them formed 2 Se–Se bonds of 2.40 to 2.49 Å. At a charge of −1, one Se atom nearby moves 1.1 Å towards the site, and then has 1 P at 2.39 Å and 1 Se at 2.40 Å, while one other Se atom moves 0.6 Å.", "Formation energy, not settled: 0.81 eV with the Fermi level in mid-gap (0.83 eV at the valence-band top and −0.21 eV at the conduction-band bottom), under the conditions of growth that favour the defect most, with a chemical potential, counted from the element at 0 K, of −1.45 eV for Bi, in equilibrium with solid P₂Se₇ (structure by analogy) and solid P₂Se₃ (structure by analogy). Under the conditions that favour it least, it costs 0.67 eV more. Where the energy is below zero, the defect would form until it had moved the Fermi level.", "At a charge of +1 the defect can capture an electron from the conduction-band bottom, which frees 1.47 eV. Its luminescence isn't settled, since its levels aren't, so these numbers are only for information. The atoms then move, by 15.2 amu^½ Å in mass-weighted distance, and give 1.01 eV to phonons, so the emission peaks at 0.46 eV. Of that relaxation, 0.09 eV is the correction for the cell's size, mostly for the ions' polarisation beyond it. The motion and its forces are only those within the cell. By the forces that set off that motion, the phonons' mean energy is 20 meV, and so the Huang–Rhys factor is 50. That makes the band 0.34 eV wide at half its height in the cold, and 0.55 eV at 300 K. The two states' parabolas cross 0.05 eV up, which is the classical barrier to capture without light. Any error in HSE06's gap passes into these energies. This capture is at the level (+1/0), 0.58 eV above the valence-band top and 1.47 eV below the conduction-band bottom. That isn't among the levels above, since the state at a charge of 0 misses being stable by 0.08 eV where it comes nearest. In that state, with one unpaired electron and 50% of the atoms' spin on three Se, its 6 nearest Se (at first 2.77 to 3.29 Å away) move by up to 0.1 Å outwards and 0.8 Å inwards, and its nearest P (at first 3.35 Å away) moves about 0.35 Å inwards, and two Se have formed a bond of 2.36 Å.", "At a charge of +3 at least one starting structure didn't settle, or rearranged the whole cell, and is left out.", "These further numbers aren't settled. Another state at a charge of +3 isn't counted, since the whole cell rearranged. If it is counted, then by r²SCAN+rVV10's own states, at +3, +1, 0 and −1, (+3/+1) lies 0.19 eV above the valence-band top.", "Another form of this crystal is 1 meV per atom lower, so this one may be unstable to a distortion that this supercell can't hold.", "The remaining notes are on the crystal's structure and ground state.", "The ground state's band edges weren't searched for again with spin–orbit coupling, so its gap with that may be too wide."]}, "run_times": {"this_property": ["Our DFT code, r²SCAN single point, 2 runs (56 atoms): 22 s (6 k-points) and 65 s (30 k-points) on 16 vCPUs (AMD EPYC).", "Our DFT code, r²SCAN single point with band energies, 4 runs (56 atoms): from 45 s (18 k-points, bands at 4 k-points) to 2.5 min (6 k-points, bands at 70 k-points) on 16 vCPUs (AMD EPYC), summing to 6.3 min.", "Our DFT code, HSE06 single point with band energies (56 atoms, 4 k-points, bands at 3 k-points): 31 min on 32 vCPUs (AMD EPYC).", "Our DFT code, r²SCAN DFPT Γ-point phonons, permittivity and Born charges with their ground state (56 atoms, 12 k-points, further k-points of its own for the field's response): 33 min on 16 vCPUs (AMD EPYC).", "pydefect, finite-size charge corrections, 36 runs: 2 to 7 s each on 4 vCPUs, summing to 1.9 min.", "Its runs, timed or not, include those on the perfect crystal, and any on an element, but not those behind its hull of competing phases."]}}